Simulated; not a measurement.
{"formula": "ZnWO4", "space_group": "P2/c", "property": "the elastic constants, and the bulk, shear and Young's moduli", "method": {"name": "small strains, starting from the crystal as relaxed in LDA", "program": "our DFT code", "run_in": "LDA", "as_run": ["Our DFT code strained the relaxed crystal, in LDA."], "in_general": "The cell is strained slightly along each independent direction, its atoms are relaxed, and the elastic constants are read from the stresses, in the ground state's own method and magnetic order. The moduli are Hill's means for a dense polycrystal at 0 K. They say how a perfect crystal gives at first, and nothing of when it yields or breaks. Our DFT code, VASP or ABINIT gives the forces and stresses, and our own scripts fit the constants to them. Outside our DFT code they also relax the atoms, and they correct VASP's stress for its cutoff."}, "notes": ["Our DFT code strained the relaxed crystal, in LDA."], "structure": {"cell": {"a": 4.606, "b": 5.642, "c": 4.867, "beta": 90.37}, "sites": [["Zn", "2e", 0, 0.1755, 0.25], ["W", "2f", 0.5, 0.6817, 0.25], ["O", "4g", 0.2409, 0.1219, 0.5962], ["O", "4g", 0.2814, 0.394, 0.0672]], "relaxed_in": "LDA", "starting_structure": "a measured one from the Crystallography Open Database"}, "values": {"bulk_modulus_in_GPa": 178, "shear_modulus_in_GPa": 63, "Young's_modulus_in_GPa": 170}, "notes_on_the_results": {"notes": ["Elastic constants in GPa (atoms relaxed under strains of about 1%, x along a and y in the plane of a and b): C₁₁ = 254, C₁₂ = 134, C₁₃ = 137, C₂₂ = 244, C₂₃ = 132, C₃₃ = 313, C₄₄ = 74.7, C₅₅ = 79.7, C₆₆ = 38.9, C₁₅ = 12.7, C₂₅ = 10.0, C₃₅ = 13.5, C₄₆ = −4.0.", "A polycrystal, by Hill's mean: bulk modulus 178 GPa, shear modulus 63.3 GPa, Young's modulus 170 GPa, Poisson's ratio 0.34."]}, "run_times": {"this_calculation": ["Our DFT code, LDA relaxation in a fixed cell for the elastic constants, 5 runs (12 atoms, 144 k-points): from 7 s (1 step) to 29 s (6 steps) on 4 vCPUs (Intel Xeon), summing to 2.0 min.", "Our DFT code, LDA relaxation in a fixed cell for the elastic constants, 4 runs (12 atoms, 144 k-points): from 16 s (7 steps) to 31 s (8 steps) on 16 vCPUs (Intel Xeon), summing to 86 s.", "Together these used 31 vCPU-minutes."]}}